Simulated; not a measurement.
{"formula": "SrPd4GaSn2", "space_group": "R-3m", "property": "plasma frequency and Fermi velocity", "method": {"name": "r²SCAN", "program": "The DFT code and BoltzTraP2 26.3.1", "known_error": "In our tests on 28 metals, its plasma frequencies missed the measured ones by 13% in the median and were mostly too high, most of all in the magnets Fe and FeSn, at 1.7 and 2.6 times the measured."}, "notes": ["BoltzTraP2 interpolated the bands from 1008 irreducible k-points. The sums over the Fermi surface are at 300 K, without spin–orbit coupling. The plasma frequency is Drude's, unscreened. All electrons are taken to have one mean free path λ, which isn't calculated. Correlations that make electrons heavier are left out."], "structure": {"cell": {"a": 4.495, "c": 27.783}, "sites": [["Sr", "3a", 0, 0, 0], ["Pd", "6c", 0, 0, 0.1416], ["Pd", "6c", 0, 0, 0.4116], ["Ga", "3b", 0, 0, 0.5], ["Sn", "6c", 0, 0, 0.2442]], "relaxed_in": "r²SCAN", "starting_structure": "a calculated one from the Alexandria database"}, "values": {"plasma_frequency_eV": 5.36, "rms_fermi_velocity_1e5_m_per_s": 7.28, "resistivity_times_mean_free_path_1e-16_ohm_m2": 13.1, "lowest_plasma_frequency_eV": 3.26, "highest_plasma_frequency_eV": 6.15, "resistivity_times_mean_free_path_along_best_axis_1e-16_ohm_m2": 10.6, "resistivity_times_mean_free_path_along_worst_axis_1e-16_ohm_m2": 24.9}, "ground_state": {"method": "r²SCAN", "program": "dft", "energy_above_hull_meV_per_atom": 86, "magnetic_order": "none"}, "notes_on_the_results": {"notes": ["The plasma frequency is 6.15 eV in the ab plane and 3.26 along c, with a root mean square of 5.36. On their own k-mesh, these sums have 0.42 states per eV and atom at the Fermi level.", "The resistivity times λ is 10.6 × 10⁻¹⁶ Ω m² in the ab plane and 24.9 along c, with a harmonic mean of 13.1."]}, "run_times": {"this_property": ["r²SCAN single point with band energies (8 atoms, 338 k-points, bands at 60 k-points): 16 s on 4 vCPUs (AMD EPYC).", "r²SCAN single point with band energies, 6 runs (8 atoms, 338 k-points): from 10 s (bands at 144 k-points) to 32 s (bands at 1,008 k-points) on 16 vCPUs (AMD EPYC), summing to 1.8 min.", "BoltzTraP2, band interpolation and Boltzmann transport, 4 runs (8 atoms, 6 bands): from 11 s (60 irreducible k-points) to 16 s (1,008 irreducible k-points) on 4 vCPUs (AMD EPYC), summing to 50 s.", "Together these used 32 vCPU-minutes."]}}